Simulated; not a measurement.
{"formula": "Ti3WRu2", "space_group": "P4/mmm", "property": "relaxed structure and formation energy", "method": {"name": "r²SCAN", "program": "dft", "known_error": "On alloys and other crystals with few anions or none in our tests, it missed measured formation enthalpies by 0.05 eV per atom and volumes by 1.5% on average. Its competing phases and elements may have used any of our builds. Put on one zero, their energies agreed within 0.13 meV per atom in nine of ten, but about one magnetic run in fifty ended in another state."}, "notes": ["A learned potential took the relaxation's first steps, and DFT finished it. No distortion of lower symmetry was looked for, except any that an order of spins or orbitals brings, so the crystal may be unstable against one.", "The values with spin–orbit coupling rest on a further run, with no atom moved. All the others leave it out.", "The hull is built from a list of measured and predicted phases of these elements, in the same method. Most of those were relaxed by a learned potential and then loosely by DFT, which in a few left the potential's cell as it was.", "In our tests the cohesive energies of 22 transition metals missed by 0.4 eV per atom on average, and a compound carries its elements' errors in proportion.", "The states at the Fermi level are averaged over about 0.1 eV.", "A label such as Ti1 counts that element's sites, in the structure's order.", "The formation energy is relative to ω-Ti (lower in r²SCAN than its usual form), bcc W and hcp Ru.", "Our list of phases has no other structure of this formula, so none was compared."], "values": {"formation_energy_eV_per_atom": -0.532, "energy_above_hull_meV_per_atom": 55, "cohesive_energy_eV_per_atom": 6.3, "band_gap_eV": 0.0, "states_at_fermi_level_per_eV_per_atom": 0.52, "unenhanced_sommerfeld_coefficient_mJ_per_K2_per_mol_of_atoms": 1.23, "density_g_per_cm3": 9.83, "volume_Å3_per_atom": 14.9, "magnetic_order": "none", "formation_energy_with_spin_orbit_eV_per_atom": -0.529, "band_gap_with_spin_orbit_eV": 0.0, "states_at_fermi_level_with_spin_orbit_per_eV_per_atom": 0.53, "dimensions_of_bonding": 3, "is_polar": false, "nearest_neighbours_Å": {"Ti–Ru": 2.66, "Ti–W": 2.73}, "neighbours": {"Ti1": "8 Ru at 2.66 Å and 6 Ti (2 at 3.07 and 4 at 3.08 Å)", "Ti2": "4 Ru at 2.67 Å, 4 W at 2.73 Å and 6 Ti (1 at 3.07, 4 at 3.08 and 1 at 3.29 Å)", "W": "8 Ti at 2.73 Å, 4 W at 3.08 Å and 2 Ru at 3.19 Å", "Ru": "8 Ti (4 at 2.66 and 4 at 2.67 Å), 5 Ru (1 at 3.05 and 4 at 3.08 Å) and 1 W at 3.19 Å"}, "lowest_mixture_of_other_formulas": [{"formula": "Ti3Ru2", "space_group": "I4/mmm", "share_of_atoms": 0.625, "formation_energy_eV_per_atom": -0.688, "structure_is_from": "our own calculations"}, {"formula": "TiW4", "space_group": "R-3m", "share_of_atoms": 0.208, "formation_energy_eV_per_atom": -0.085, "structure_is_from": "our own calculations"}, {"formula": "TiRu", "space_group": "Pm-3m", "share_of_atoms": 0.167, "formation_energy_eV_per_atom": -0.839, "structure_is_from": "the Materials Project"}], "energy_above_that_mixture_meV_per_atom": 55}, "structure": {"cell": {"a": 3.08, "c": 9.425}, "sites": [["Ti", "1a", 0, 0, 0], ["Ti", "2g", 0, 0, 0.3254], ["W", "1d", 0.5, 0.5, 0.5], ["Ru", "2h", 0.5, 0.5, 0.1616]], "relaxed_in": "r²SCAN", "before_relaxation": {"source": "a calculated one from the Alexandria database", "space_group": "P4/mmm", "cell": {"a": 3.1, "c": 9.434}, "sites": [["Ti", "1a", 0, 0, 0], ["Ti", "2g", 0, 0, 0.3267], ["W", "1d", 0.5, 0.5, 0.5], ["Ru", "2h", 0.5, 0.5, 0.1618]]}}, "notes_on_the_results": {"notes": ["No lower state came from starting with parallel or opposed spins."]}, "run_times": {"relaxation_and_ground_state": ["The learned potential PET-MAD, first guess at the structure, which DFT may not use (6 atoms): 9 s on 4 vCPUs (AMD EPYC).", "r²SCAN single point, 12 runs: from 6 s (6 atoms, 384 k-points, light settings) to 24 s (12 atoms, 200 k-points, spin-polarised, light settings) on 4 vCPUs, summing to 2.5 min.", "r²SCAN relaxation (6 atoms, 432 k-points, 5 steps): 14 s on 4 vCPUs (AMD EPYC).", "r²SCAN relaxation (6 atoms, 972 k-points, 5 steps): 8 s on 16 vCPUs (AMD EPYC).", "r²SCAN single point with band energies (6 atoms, 486 k-points, bands at 234 k-points): 17 s on 4 vCPUs (AMD EPYC).", "r²SCAN single point with density of states (6 atoms, 200 k-points, 1,600-point k-mesh for the density of states): 12 s on 4 vCPUs (AMD EPYC).", "r²SCAN+SOC single point with density of states (6 atoms, 200 k-points, 1,600-point k-mesh for the density of states): 9 s on 16 vCPUs (AMD EPYC).", "Together these used 18 vCPU-minutes."]}}